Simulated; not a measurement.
{"material": "amorphous Hf₈₅Y₁₅ oxide", "family": "amorphous high-κ oxides", "design": {"base": "Hf", "second": "Y", "second_percent": 15, "third": null, "third_percent": 0, "fourth": null, "fourth_percent": 0, "nitrogen": 0}, "nominal_atomic_percent": {"Hf": 29.06, "O": 65.81, "Y": 5.13}, "method": "One cell of this glass, which learned potentials quenched from the melt and DFT then relaxed. One cell's values scatter about the glass's. Springs kept the hot anions from pairing. So fast a quench leaves more disorder than a real glass has, and the composition may really crystallise or unmix. VASP then calculated the cells in r²SCAN+rVV10 at one k-point, without spin. A learned potential proposes how the ions follow a strain or a field, and directions in which it slides are pinned. That can leave one cell's modulus a fifth too high. The moduli are Voigt's averages, an upper bound. Neighbours are counted within 1.32 times the cation's usual distance to its three nearest anions, and their means are over the cations. The mean bond length averages each kind of bond's median. The formation energy is from the elements' crystals and molecules, with no correction. The electrons' responses are plain r²SCAN's. The spectrum is of independent electrons on a finer mesh, with the empty bands raised by HSE06's shift. Tauc's line is fitted where α is 30,000 to 200,000 per cm, and no gap is given where it ends well below the cells' lowest transitions. The index is at 633 nm, from ε∞ in a finite field, with that spectrum's dispersion.", "check_against_measurements": {"summary": "Against measurements on dense films and bulk glasses of oxides and oxynitrides, this method's mean error, and its root-mean-square error in a change, were: density 1% low and 5% (45 cases); Young's modulus 18% low and 21% (29 cases); index 1% high and 3% (34 cases); dielectric constant κ 3% low and 37% (76 cases); Tauc gap 13% low and 23% (31 cases, and 1 with no value). Over amorphous materials of all sorts, they were 1% high and 2% for 50 bond lengths, and 1% high and 13% for 53 coordination numbers. No formation energy or thermal conductivity was compared.", "properties": {"density": {"bar": "met", "least_change_taken_as_resolved": "12%"}, "Young's modulus": {"bar": "missed, with an error in a change of 21% (23% among films), against a bar of 11% and 64% for predicting no change", "least_change_taken_as_resolved": "26%"}, "refractive index": {"bar": "missed, with an error in a change of 4.1% among films, against a bar of 3.5% and 19% for predicting no change", "least_change_taken_as_resolved": "7%"}, "dielectric constant κ": {"bar": "missed, with an error in a change of 37% (45% among films), against a bar of 15% and 90% for predicting no change", "least_change_taken_as_resolved": "57%"}, "Tauc gap": {"bar": "missed, with an error in a change of 23%, against a bar of 9% and 39% for predicting no change", "least_change_taken_as_resolved": "26%"}, "mean bond length": {"bar": "missed, with an error in a change of 2.7% among films, against a bar of 2% and 22% for predicting no change", "least_change_taken_as_resolved": "4%"}, "mean coordination number": {"bar": "missed, with an error in a change of 13% (15% among films), against a bar of 10% and 69% for predicting no change", "least_change_taken_as_resolved": "17%"}}}, "atoms_in_the_cell": {"Hf": 29, "O": 64, "Y": 4}, "density_g_per_cm3": 8.998, "mean_coordination": 6.333, "mean_bond_length_angstrom": 2.129, "formation_energy_ev_per_atom": -3.765, "failures": ["It gave no elastic constants. They came out unstable, which this method's noise can cause."], "structure_from_the_learned_potential": {"cubic_cell_side_angstrom": 10.687, "positions_angstrom": {"Hf": [[5.82, 5.346, 7.151], [1.687, 10.632, 2.197], [5.85, 7.123, 9.954], [0.918, 4.516, 6.508], [2.849, 7.984, 0.55], [4.548, 7.381, 3.841], [4.184, 4.457, 4.511], [0.16, 2.55, 9.763], [5.306, 10.188, 0.168], [7.931, 1.533, 8.986], [10.048, 1.064, 6.844], [2.425, 0.227, 9.463], [10.59, 5.346, 0.906], [10.351, 8.552, 10.503], [1.053, 7.855, 7.587], [1.317, 6.944, 3.663], [6.826, 9.615, 4.879], [8.606, 4.664, 8.364], [5.248, 2.925, 10.155], [10.458, 3.3, 3.693], [3.537, 2.745, 7.26], [10.2, 9.513, 4.438], [2.59, 5.159, 9.495], [2.627, 2.914, 1.375], [2.713, 10.365, 5.208], [5.243, 1.729, 2.77], [6.654, 4.84, 2.24], [4.602, 9.035, 7.305], [7.178, 2.622, 5.318]], "O": [[2.651, 3.741, 5.691], [0.885, 1.071, 8.419], [6.643, 8.92, 9.633], [9.207, 1.753, 10.638], [7.598, 4.537, 6.358], [3.325, 0.468, 3.371], [9.95, 7.968, 8.584], [6.203, 1.06, 9.815], [5.152, 7.229, 7.815], [5.293, 6.033, 5.385], [4.189, 1.639, 0.935], [2.571, 9.003, 6.839], [6.978, 3.455, 9.051], [4.429, 4.414, 8.429], [6.32, 3.021, 1.28], [9.584, 4.091, 2.084], [7.875, 5.873, 3.357], [0.196, 7.857, 5.784], [3.177, 10.043, 0.636], [4.932, 5.632, 2.853], [9.57, 2.738, 8.183], [1.935, 6.087, 7.661], [8.326, 9.747, 3.474], [4.991, 8.288, 0.769], [4.505, 9.083, 5.152], [1.046, 8.897, 1.269], [9.102, 0.004, 8.467], [9.504, 6.981, 0.676], [8.678, 2.342, 3.979], [0.231, 5.15, 4.618], [1.338, 3.917, 0.114], [9.956, 5.503, 7.147], [1.208, 2.355, 2.732], [6.312, 9.912, 6.886], [7.82, 1.678, 6.902], [6.05, 3.478, 3.788], [10.662, 2.818, 5.806], [6.231, 8.302, 3.404], [2.896, 6.214, 4.668], [6.305, 0.236, 1.785], [8.97, 10.248, 5.891], [1.74, 3.6, 8.217], [4.168, 9.928, 9.03], [7.73, 7.946, 5.789], [1.501, 9.072, 9.361], [3.689, 1.916, 9.114], [1.487, 1.274, 0.353], [6.809, 6.161, 0.737], [10.519, 0.181, 2.88], [6.224, 0.945, 4.465], [3.826, 4.191, 0.255], [3.04, 7.618, 2.498], [1.582, 9.172, 3.85], [9.973, 7.639, 3.47], [8.931, 9.568, 0.72], [3.836, 6.703, 9.946], [1.318, 5.557, 2.289], [9.813, 4.483, 9.908], [5.185, 3.436, 6.181], [7.24, 6.152, 8.554], [3.559, 0.923, 6.505], [1.355, 6.591, 10.419], [0.771, 0.154, 5.651], [3.708, 3.162, 3.039]], "Y": [[8.085, 7.875, 2.174], [8.581, 0.699, 1.906], [8.973, 6.313, 5.201], [8.076, 8.869, 7.777]]}}, "structure_relaxed_by_dft": {"cubic_cell_side_angstrom": 10.655, "positions_angstrom": {"Hf": [[5.807, 5.338, 7.13], [1.685, 10.6, 2.182], [5.83, 7.1, 9.927], [0.925, 4.508, 6.481], [2.83, 7.963, 0.522], [4.534, 7.351, 3.802], [4.179, 4.449, 4.497], [0.175, 2.543, 9.726], [5.288, 10.158, 0.189], [7.916, 1.516, 8.969], [10.019, 1.057, 6.821], [2.422, 0.223, 9.425], [10.545, 5.327, 0.899], [10.303, 8.548, 10.467], [1.046, 7.823, 7.565], [1.307, 6.931, 3.643], [6.791, 9.591, 4.863], [8.588, 4.639, 8.328], [5.24, 2.912, 10.127], [10.418, 3.296, 3.682], [3.529, 2.732, 7.24], [10.166, 9.497, 4.415], [2.582, 5.141, 9.462], [2.623, 2.918, 1.371], [2.709, 10.331, 5.19], [5.22, 1.723, 2.774], [6.678, 4.81, 2.234], [4.586, 9.022, 7.282], [7.145, 2.613, 5.318]], "O": [[2.647, 3.717, 5.672], [0.888, 1.057, 8.373], [6.639, 8.895, 9.635], [9.184, 1.758, 10.606], [7.585, 4.516, 6.332], [3.33, 0.478, 3.361], [9.916, 7.942, 8.551], [6.189, 1.047, 9.804], [5.156, 7.221, 7.793], [5.276, 6.024, 5.365], [4.178, 1.631, 0.936], [2.551, 8.983, 6.83], [6.951, 3.439, 9.01], [4.41, 4.399, 8.397], [6.316, 2.993, 1.278], [9.502, 4.076, 2.075], [7.857, 5.881, 3.358], [0.211, 7.827, 5.749], [3.164, 10.021, 0.637], [4.939, 5.612, 2.835], [9.541, 2.723, 8.156], [1.942, 6.061, 7.63], [8.296, 9.739, 3.472], [4.963, 8.249, 0.779], [4.486, 9.047, 5.139], [1.03, 8.87, 1.262], [9.091, 10.64, 8.462], [9.47, 6.971, 0.673], [8.645, 2.324, 3.973], [0.23, 5.137, 4.602], [1.334, 3.912, 0.111], [9.94, 5.5, 7.133], [1.197, 2.356, 2.722], [6.293, 9.906, 6.872], [7.817, 1.66, 6.884], [6.038, 3.475, 3.78], [10.622, 2.817, 5.784], [6.208, 8.293, 3.379], [2.885, 6.191, 4.648], [6.281, 0.224, 1.806], [8.948, 10.196, 5.892], [1.721, 3.573, 8.193], [4.163, 9.888, 9.018], [7.683, 7.921, 5.767], [1.509, 9.022, 9.345], [3.678, 1.906, 9.097], [1.483, 1.275, 0.34], [6.792, 6.126, 0.732], [10.484, 0.193, 2.857], [6.186, 0.948, 4.473], [3.825, 4.184, 0.254], [3.008, 7.589, 2.475], [1.585, 9.156, 3.832], [9.948, 7.631, 3.444], [8.895, 9.566, 0.724], [3.821, 6.686, 9.897], [1.306, 5.501, 2.289], [9.79, 4.465, 9.874], [5.176, 3.421, 6.163], [7.224, 6.131, 8.534], [3.562, 0.892, 6.52], [1.346, 6.558, 10.393], [0.774, 0.17, 5.615], [3.698, 3.163, 3.031]], "Y": [[8.05, 7.871, 2.162], [8.542, 0.739, 1.91], [8.946, 6.302, 5.192], [8.037, 8.835, 7.761]]}}, "run_times": ["melt and quench on the learned potential PET-MAD-S 1.6, 6 runs (97 to 102 atoms): 3,943 to 8,044 s each on 4 vCPUs (AMD EPYC, Intel Xeon).", "r²SCAN+rVV10 relaxation in VASP, 6 runs (97 to 102 atoms): 313 to 1,381 s each on 16 vCPUs (AMD EPYC, Intel Xeon).", "r²SCAN response to a field in VASP, 4 runs (97 to 102 atoms): 911 to 1,668 s each on 16 vCPUs (AMD EPYC).", "r²SCAN+rVV10 force constants in VASP, 4 runs (97 to 102 atoms): 541 to 764 s each on 16 vCPUs (AMD EPYC, Intel Xeon).", "r²SCAN+rVV10 elastic constants in VASP, 5 runs (97 to 102 atoms): 650 to 1,457 s each on 16 vCPUs (AMD EPYC, Intel Xeon).", "HSE06 levels in VASP, 4 runs (97 to 102 atoms): 176 to 384 s each on 16 vCPUs (AMD EPYC, Intel Xeon).", "r²SCAN optical spectrum in VASP, 4 runs (97 to 102 atoms): 570 to 704 s each on 16 vCPUs (AMD EPYC, Intel Xeon).", "r²SCAN+rVV10 elastic constants in VASP, with no result: 937 s on 16 vCPUs (AMD EPYC)."]}